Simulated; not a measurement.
{"formula": "Mn2FeCuN", "space_group": "P4/mmm", "property": "optical response and colour of a metal", "method": {"name": "r²SCAN", "program": "dft", "known_error": "In our tests on 21 metals, its reflectance near 633 nm missed the measured one by 4 percentage points in the median, but by 19 to 28 in copper, TiN and AuAl₂, and in an earlier test by 38 in VN."}, "notes": ["The spectrum is that of independent particles, without local fields or spin–orbit coupling. The free electrons' damping isn't calculated, but taken as 0.1 eV. The transitions between bands are smeared by 0.1 eV, and their lifetimes, which would smooth peaks and dips, are left out.", "A reflectance is a flat surface's at normal incidence, and the colour is that of its mirror reflection in daylight. They and ε are means over polarisations. The film is free-standing and has that mean ε, and the sunlight is AM1.5G. The sphere is far smaller than the wavelength, and a value for a range is a mean over photon energy. The dip is the lowest clear local minimum from 390 to 750 nm, and its place is only rough.", "r²SCAN puts the filled d bands of Cu too high, so any transitions from them begin too low, in a true metal by some tenths of an eV. These are the figures of the magnetic order that is given, and can change much with that order. The plasma energy and colour can be far off if the moments are false.", "The lowest plasmon is taken as the first energy at which ε₁ rises through zero with an ε₂ under 2, or under 5 if that zero is sharp. The strongest peak of energy loss can lie far higher. Over 8 eV ε₁ often grazes zero, so the plasmon can be many eV wide, and another zero could have counted. Its energy hasn't been tested against measurement.", "The remaining notes are on the crystal's structure and ground state.", "r²SCAN can give a metal moments that are too large, or that the real one lacks, and can choose the wrong order.", "r²SCAN's large moments on Mn made several metals' volumes over 5% too large in our tests.", "r²SCAN puts the magnetic metals Cr, Fe and Co too low in energy beside many of their compounds, so this crystal's energy above the hull may be too high."], "caution": "The crystal's structure or ground state is in some doubt; see the notes after the results.", "values": {"unscreened_plasma_energy_of_free_electrons_eV": 3.26, "least_unscreened_plasma_energy_over_polarisations_eV": 3.21, "polarisation_of_plasmon_and_onset": "none, as they are those of the mean ε", "lowest_plasmon_eV": 13.38, "interband_onset_eV": null, "reflectance_percent": {"450 nm": 40, "550 nm": 46, "633 nm": 47, "650 nm": 48}, "permittivity_at_633_nm": {"ε1": 3.3, "ε2": 16}, "dip_in_reflectance": {"wavelength_nm": 450, "reflectance_percent": 40}, "interband_ε2": {"0.5 eV": 28, "0.75 eV": 30, "1 eV": 26, "1.25 eV": 19, "1.5 eV": 17, "2 eV": 16, "3 eV": 13, "5 eV": 8.5}, "colour_CIELAB": {"L*": 73, "a*": -2, "b*": 5, "C*": 6}, "sunlight_absorbed_by_an_opaque_piece_percent": 51, "daylight_through_a_10_nm_film_percent": 30, "width_of_hyperbolic_range_eV": 0.0, "absorption_of_a_small_sphere_in_water_um2_per_um3": {"400 to 700 nm": 16, "700 to 1350 nm": 6.4}, "mean_interband_ε2_from_800_to_2500_nm": 24}, "structure": {"cell": {"a": 3.951, "c": 3.739}, "sites": [["Mn", "2e", 0, 0.5, 0.5], ["Fe", "1a", 0, 0, 0], ["Cu", "1c", 0.5, 0.5, 0], ["N", "1b", 0, 0, 0.5]], "relaxed_in": "r²SCAN", "starting_structure": "a calculated one from the Alexandria database"}, "ground_state": {"method": "r²SCAN", "program": "dft", "energy_above_hull_meV_per_atom": 102, "magnetic_order": "ferromagnetic", "kind_of_order_is_decided_in_this_method": false}, "notes_on_the_results": {"notes": ["The free electrons' plasma energy is 3.26 eV (3.2 across c and 3.4 along c). The mean ε₁ first rises through zero at 0.61 eV, but with an ε₂ of 31 that is too damped to count as a plasmon. The lowest zero that is sharp, or has little loss, is the plasmon at 13.38 eV.", "The mean ε₂ of the transitions between bands is already over 1 at 0.3 eV, the lowest energy that is looked at, so no onset is given. A clear window, in which it stays under 1 just above the plasmon, is looked for only where the plasmon lies under 5 eV.", "The absorption of a small sphere of it in water has no strong, clear peak between 0.5 and 5 eV, but rises to 49 μm² per μm³ by 5 eV. The sphere's plasmon needs ε₁ near −3.5 and a small ε₂.", "From 3.19 eV to 3.34 eV, ε₁ is negative for one polarisation and positive for another, and that is the widest of several such stretches. But to count as hyperbolic it has to be larger in size than ε₂ in both, and no such range is 0.05 eV wide. Within that stretch it comes nearest at 3.24 eV, where ε is 1.3 + 12i across c and −0.55 + 12i along c.", "The remaining notes are on the crystal's structure and ground state.", "The magnetic order is undecided, since the lowest states are too close to rank with confidence."]}, "run_times": {"this_property": ["r²SCAN single point with independent-particle optics (5 atoms, 2,000 k-points, 76 bands, k·p interpolation between the k-points, spin-polarised): 3.1 min on 4 vCPUs (Intel Xeon)."]}}